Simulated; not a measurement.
{"formula": "BaAgGaF6", "space_group": "P312", "property": "Bader charges", "method": {"name": "r²SCAN, with Bader's analysis of the density", "program": "our DFT code", "known_error": "In our tests on over 100 crystals, our DFT code's and VASP's mean charges of an element differed by 0.01 e in the median, and by about 0.3 e at most, in perchlorates, where our DFT code's match a calculation with all the electrons."}, "notes": ["A Bader charge is not an oxidation state: in a salt it's usually smaller, and in an alloy it also counts how the atoms share the space.", "Our own script averages the atoms' charges, and gives any maximum of the density on a bond between two like atoms of a non-metal or metalloid to those atoms.", "The remaining notes are on the crystal's structure and ground state.", "r²SCAN puts Cu's and Ag's filled d levels too high, so such a compound's gap is typically 1 to 2 eV too narrow, and can close."], "structure": {"cell": {"a": 5.794, "c": 5.236}, "sites": [["Ag", "1a", 0, 0, 0], ["Ba", "1d", "1/3", "2/3", 0.5], ["Ga", "1e", "2/3", "1/3", 0], ["F", "6l", 0.4003, 0.0627, 0.7918]], "relaxed_in": "r²SCAN", "starting_structure": "a calculated one from the Alexandria database"}, "values": {"mean_charges_e": {"Ag": 0.77, "Ba": 1.77, "Ga": 2.2, "F": -0.79}, "mean_basin_volumes_Å3": {"Ag": 20.8, "Ba": 26.9, "Ga": 6.5, "F": 15.8}}, "ground_state": {"method": "r²SCAN", "program": "our DFT code", "energy_above_hull_meV_per_atom": 51, "magnetic_order": "none"}, "notes_on_the_results": {"notes": ["The basins leave out 2% of the cell, where the density is under 0.001 electrons per bohr³."]}, "run_times": {"this_property": ["Our DFT code, r²SCAN single point with Bader charges (9 atoms, 7×7×7 k-mesh): 13 s on 4 vCPUs (AMD EPYC)."]}}